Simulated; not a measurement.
{"formula": "Ag2GeTe2Se", "space_group": "Cmc2_1", "property": "lattice thermal conductivity", "of": {"temperature_K": 300}, "method": {"name": "the phonons' Boltzmann equation with three-phonon, four-phonon and isotope scattering, and wave-like tunnelling between branches, on forces from r²SCAN+rVV10", "program": "The DFT code, phono3py 4.13 and FourPhonon 1.3, with our own scripts for the force constants", "known_error": "In our tests near 300 K, some in PBEsol, crystals that were too anharmonic for this method or had imaginary modes came out at 0.3 to 4 times the measured value."}, "notes": ["Te and Se are ordered here on sites with like surroundings, over which a real sample may mix them at random. The conductivity is the ordered model's. Scattering by disorder is left out, so the disordered alloy's may be several times lower, above all where it mixes unlike masses.", "Wavevectors q are in the reciprocal axes of the conventional cell.", "The values leave out spin–orbit coupling.", "The remaining notes are on the crystal's structure and ground state.", "r²SCAN+rVV10 puts Cu's and Ag's filled d levels too high, so such a compound's gap is typically 0.6 to 1.1 eV too narrow, and can close."], "caution": "Some of these results are doubtful; see the notes after them.", "structure": {"cell": {"a": 13.163, "b": 7.478, "c": 7.023}, "sites": [["Ag", "8b", 0.1513, 0.165, 0], ["Ge", "4a", 0, 0.3503, 0.4902], ["Te", "8b", 0.1616, 0.1884, 0.3897], ["Se", "4a", 0, 0.3504, 0.851]], "relaxed_in": "r²SCAN+rVV10", "starting_structure": "a calculated one from the Alexandria database"}, "values": {"conductivity_W_per_m_K": null}, "ground_state": {"method": "r²SCAN+rVV10", "program": "dft", "energy_above_hull_meV_per_atom": 44, "magnetic_order": "none"}, "notes_on_the_results": {"notes": ["The conductivity isn't settled, since at 300 K the calculated widths of its phonons are on average 9.9% of their frequencies, and we trust this perturbation theory only up to 8%. The fitted force constants give no imaginary phonon.", "The solution itself came to 0.36 W/(m K), as a mean over directions. That and the figures below may be far off, and count as no values. In our tests, crystals that were too anharmonic mostly came out at 0.4 to 0.9 times their measured conductivities, but CuI at 4 times. The force constants were fitted to the forces in 118 randomly displaced supercells, without the long-range forces of Born charges, for which the crystal's gap in r²SCAN+rVV10 is too narrow.", "By direction, the solution came to 0.33 W/(m K) along a, 0.38 along b and 0.38 along c.", "The heat capacity is 1.39 MJ/(m³ K). In displacements as large as classical thermal motion's, the cubic forces are 26% of the harmonic ones. The strongest bonds set that figure, which says little of a loosely held atom. Over all the modes, most of which carry little heat, the phonons' widths are on average 9.9% of their frequencies. Four-phonon collisions make 26% of the scattering of those that carry the heat.", "Half of the heat is carried by phonons below 18 cm⁻¹, and nine tenths below 85, in a spectrum that reaches 252 and whose widest gap runs from 163 to 190. Half is carried by free paths of over 8.3 nm, in modes that hold 0.52% of the heat capacity. Half is carried by phonons that are faster than 1.3 km/s, and half by those that live longer than 5.3 ps. These medians follow whichever modes still carry the heat, so more scattering can raise them.", "By frequency, in steps of 20 cm⁻¹ from zero, the shares of the heat are 53, 16, 7, 10, 9 and 1%, with 4% above 120. By branch, counted from the lowest at each wavevector, the first 6 carry 24, 25, 7, 4, 2 and 3%, and the other 30 together 35%.", "These are the 8 modes with the largest shares of the heat on this mesh of 810 wavevectors, each with its number of equivalent wavevectors, its frequency, speed and lifetime, and their joint share: branch 1 at q = (1/5, 0, 0), ×2, 7 cm⁻¹, 1.4 km/s, 91 ps, 4.2%; branch 2 at q = (0, 1/9, 1/9), ×4, 12 cm⁻¹, 1.6 km/s, 37 ps, 3.5%; branch 2 at q = (0, 0, 1/9), ×2, 7 cm⁻¹, 1.3 km/s, 84 ps, 3.4%; branch 1 at q = (1/5, 1/9, 0), ×4, 9 cm⁻¹, 1.3 km/s, 44 ps, 2.8%; branch 2 at q = (1/5, 1/9, 1/9), ×8, 14 cm⁻¹, 1.4 km/s, 20 ps, 2.7%; branch 1 at q = (0, 1/9, 1/9), ×4, 10 cm⁻¹, 1.3 km/s, 33 ps, 2.2%; branch 1 at q = (0, 1/9, 0), ×2, 6 cm⁻¹, 1.2 km/s, 70 ps, 2.1%; branch 3 at q = (1/5, 0, 0), ×2, 16 cm⁻¹, 3.1 km/s, 9.8 ps, 2.1%. The modes nearest Γ also stand for the longer waves that the mesh misses, so their shares, and those of the lowest frequencies, depend on the mesh. The four-phonon rates are sampled at random, so the lifetime and share of a mode that is scattered mostly that way can be far off.", "It would be 36% higher without four-phonon scattering, 1% higher with one isotope of each element, and the same by relaxation times, which treat every collision as resisting the flow. Tunnelling between modes gives 34% of it, or 0.12 W/(m K), which is left out of the shares of the heat above. Our own correction for the longest sound waves, which phono3py's mesh samples poorly, gives 10% of the conductivity. In grains of 100 nm, whose walls scatter every phonon, it is 0.32 W/(m K), or 89% as much. Of the heat in those grains, tunnelling aside, half is carried below 24 cm⁻¹ and nine tenths below 88, and the lowest three branches carry 47%. With the bulk crystal's tunnelling, the conductivity within such a grain is 0.28 W/(m K) along a, 0.33 along b and 0.34 along c. Tunnelling isn't calculated again for the mean values without four-phonon scattering, with one isotope of each element and in grains, but is held at 0.12 W/(m K).", "By the fitted force constants, the lowest optical mode at Γ is 20 cm⁻¹, with 58% of its kinetic energy on Ag and 33% on Te; and the lowest mode of the waves that double the cell, at q = (1/2, 1/2, 0), is 10 cm⁻¹, with 54% of its kinetic energy on Ag, 31% on Te and 12% on Se. Under 40 cm⁻¹ the fit can be off by tens of cm⁻¹, and can hide a weak instability.", "At 300 K its phonons are strongly damped. Heat then also shifts their frequencies, which is left out, and can change the value by a third or more.", "In its harmonic spectrum, by frozen waves, a mode at Γ or on the zone's boundary is too soft, beside the calculation's noise, to be sure of its frequency or that it's real."]}, "run_times": {"this_property": ["Drawing of randomly displaced supercells: 1 s on 4 vCPUs (Intel Xeon).", "r²SCAN+rVV10 single point, 122 runs: from 28 s (36 atoms, 16 k-points) to 1.9 min (60 atoms, 16 k-points) on 16 vCPUs (AMD EPYC), summing to 1.9 h.", "phono3py and FourPhonon, phonon Boltzmann transport with three-phonon scattering and randomly sampled four-phonon processes, after a fit of force constants to given forces (12 atoms, 810 three-phonon q-points): 4.1 min on 16 vCPUs (Intel Xeon).", "Together these used 32 vCPU-hours."]}}